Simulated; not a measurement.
{"formula": "K2Na4Fe2O5", "space_group": "P4_2/mnm", "property": "electric field gradients and quadrupole couplings", "method": {"name": "r²SCAN+U (U = 2.5 eV on Fe)", "program": "dft", "known_error": "In our tests on 74 crystals, none a known magnet or with a U, 83 quadrupole couplings lay typically 10% from the measured ones, but small ones can be far off, and in four salts with nearly degenerate d orbitals Fe's Mössbauer splittings were mostly 1.6 to 3 times too large."}, "notes": ["The gradients are for atoms at rest. Vzz is the tensor's principal value of largest size. A coupling is the size of eQVzz/h, for the isotope's tabulated quadrupole moment Q (Stone, IAEA, INDC(NDS)-0833, 2021). A site's number counts its element's sites in the structure's order.", "The gradients are those of the magnetic state, whose order, uneven filling of the orbitals or slight distortion can give a site a gradient or an asymmetry that the structure's symmetry forbids. Where it makes a site's atoms differ, the largest is given. An NQR line leaves out the hyperfine field of that order, which would split it.", "The remaining notes are on the crystal's structure and ground state.", "In our tests on oxides, the gap in r²SCAN with a U missed measured ones by 0.5 eV on average, and was about as often too wide as too narrow.", "r²SCAN+U can choose the wrong magnetic order, or give one to a crystal that really has none."], "caution": "Some of these results are doubtful; see the notes after them.", "values": {"sites": {"K": {"Vzz_1e21_V_per_m2": 1.43, "asymmetry": 0.94, "isotope": "39K", "quadrupole_coupling_size_MHz": 2.08, "highest_NQR_line_MHz": 1.19}, "Na1": {"Vzz_1e21_V_per_m2": 1.52, "asymmetry": 0.0, "Vzz_axis": "along c", "isotope": "23Na", "quadrupole_coupling_size_MHz": 3.83, "highest_NQR_line_MHz": 1.92}, "Na2": {"Vzz_1e21_V_per_m2": 1.48, "asymmetry": 0.22, "Vzz_axis": "at right angles to c", "isotope": "23Na", "quadrupole_coupling_size_MHz": 3.71, "highest_NQR_line_MHz": 1.87}, "Fe": {"Vzz_1e21_V_per_m2": -8.46, "asymmetry": 0.82}, "O1": {"Vzz_1e21_V_per_m2": 3.97, "asymmetry": 0.87, "isotope": "17O", "quadrupole_coupling_size_MHz": 2.46, "highest_NQR_line_MHz": 0.664}, "O2": {"Vzz_1e21_V_per_m2": -2.1, "asymmetry": 0.45, "isotope": "17O", "quadrupole_coupling_size_MHz": 1.3, "highest_NQR_line_MHz": 0.376}}}, "structure": {"cell": {"a": 6.365, "c": 10.355}, "sites": [["K", "4f", 0.3101, 0.3101, 0], ["Na", "4d", 0, 0.5, 0.25], ["Na", "4e", 0, 0, 0.2228], ["Fe", "4g", 0.2088, 0.7912, 0], ["O", "2a", 0, 0, 0], ["O", "8j", 0.2118, 0.2118, 0.3358]], "relaxed_in": "r²SCAN+U (U = 2.5 eV on Fe)", "starting_structure": "a calculated one from the Materials Cloud three-dimensional crystals database, as copied in the data set Massive Atomic Diversity"}, "ground_state": {"method": "r²SCAN+U", "program": "dft", "energy_above_hull_meV_per_atom": 17, "magnetic_order": "antiferromagnetic"}, "notes_on_the_results": {"notes": ["Where the asymmetry is near 1, Vzz's sign and axis say little.", "The remaining notes are on the crystal's structure and ground state.", "The lowest calculated mixture of competing phases rests on the fitted energy of Fe, with which that metal's compounds are usually off by 0.1 eV for each of its atoms, and seldom by over 0.3. Alloys and other metal-rich compounds of Fe are left out in r²SCAN+U, and one of them might lower the mixture.", "The electrons with a U may settle in several states, and this is the lowest that a search found in this cell."]}, "run_times": {"this_property": ["r²SCAN+U single point with electric field gradients (26 atoms, 96 k-points, spin-polarised): 46 s on 16 vCPUs (AMD EPYC)."]}}